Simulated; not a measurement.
{"material": "amorphous Sb₂₄As₁₀Te₅₈Se₈", "nominal_atomic_percent": {"As": 10.0, "Sb": 24.0, "Se": 8.0, "Te": 58.0}, "how_its_cells_were_made": "A learned potential (a NEP) cooled 6 melts of about 100 atoms (starting temperature 1200 K) at 0.7 K/ps, under 0.3 GPa, and another, PET-MAD, annealed them. VASP, in r²SCAN+rVV10 without spin, then relaxed each glass's atoms and volume at 0 K. The melts were cooled under a load, which was chosen to bring six trial glasses near their measured densities. So fast a quench leaves more disorder than a real glass has, and the composition may really crystallise or unmix.", "remarks": ["Some of these results are doubtful; see the notes after them."], "cell": "Number 3 of 5. One cell's values scatter about the glass's.", "atoms_in_the_cell": {"As": 10, "Sb": 24, "Se": 8, "Te": 58}, "structure": {"method": "A learned potential's quench, last relaxed in r²SCAN+rVV10 by our DFT code.", "cubic_cell_side_angstrom": 15.081, "positions_angstrom": {"As": [[14.34, 11.14, 1.01], [14.7, 9.57, 12.08], [9.64, 0.77, 6.29], [5.28, 6.11, 4.53], [0.42, 12.45, 2.73], [1.88, 5.31, 5.67], [13.15, 7.47, 14.45], [13.73, 12.11, 4.49], [4.78, 8.28, 11.08], [1.73, 7.55, 4.53]], "Sb": [[7.76, 8.22, 14.27], [1.7, 14.17, 6.66], [11.98, 0.13, 3.01], [10.84, 0.1, 10.86], [2.28, 4.31, 10.12], [14.0, 4.06, 7.43], [14.2, 7.43, 5.25], [7.81, 13.85, 2.67], [3.09, 2.63, 0.53], [10.26, 3.81, 8.08], [5.42, 10.85, 13.39], [11.63, 11.68, 7.52], [8.71, 8.84, 6.1], [4.11, 0.57, 9.92], [6.45, 9.69, 2.51], [10.29, 7.69, 2.43], [0.44, 1.58, 12.64], [13.86, 6.06, 1.64], [9.22, 11.75, 9.15], [12.54, 13.17, 13.56], [4.48, 12.58, 0.97], [4.06, 1.78, 5.86], [0.42, 1.76, 4.17], [8.57, 2.73, 2.71]], "Se": [[4.15, 5.38, 6.52], [5.14, 8.51, 14.54], [11.35, 9.63, 5.85], [12.09, 5.65, 8.19], [3.31, 10.05, 11.81], [2.48, 15.05, 4.29], [14.13, 14.18, 5.64], [13.36, 8.26, 2.91]], "Te": [[8.02, 2.93, 14.04], [15.07, 14.67, 9.73], [4.5, 8.54, 8.47], [10.1, 13.54, 5.26], [8.98, 10.27, 3.65], [7.57, 7.0, 1.85], [6.27, 5.06, 13.62], [1.87, 12.6, 10.37], [14.62, 3.48, 10.75], [14.2, 1.41, 1.72], [12.77, 0.94, 13.5], [9.62, 6.17, 5.16], [12.81, 13.12, 10.3], [8.77, 14.51, 8.96], [5.81, 4.54, 10.1], [5.41, 12.47, 3.7], [11.82, 5.32, 13.75], [5.81, 14.41, 11.83], [4.88, 14.41, 7.04], [12.06, 9.17, 8.93], [9.84, 13.23, 12.69], [2.37, 6.5, 11.98], [11.98, 1.53, 7.71], [5.92, 2.21, 8.43], [14.78, 7.0, 11.47], [6.25, 14.68, 0.41], [2.48, 3.51, 3.18], [7.76, 1.42, 11.74], [12.1, 9.52, 11.7], [11.11, 9.02, 0.03], [10.25, 3.49, 10.91], [4.91, 4.76, 0.89], [5.67, 8.61, 5.2], [2.41, 11.36, 5.87], [8.05, 10.94, 0.09], [7.11, 9.69, 11.41], [1.76, 2.08, 7.54], [3.64, 2.6, 11.96], [7.33, 4.68, 5.48], [0.78, 6.34, 7.89], [14.89, 10.51, 6.2], [13.77, 4.64, 4.59], [0.15, 10.52, 9.67], [9.91, 0.73, 1.11], [0.8, 3.76, 14.47], [7.09, 0.95, 4.34], [12.04, 12.71, 1.33], [10.95, 4.94, 1.29], [0.79, 12.24, 14.16], [5.09, 11.21, 8.46], [9.42, 6.13, 11.28], [7.82, 6.21, 9.01], [2.25, 14.21, 0.32], [1.58, 9.16, 0.49], [2.2, 10.55, 3.03], [7.42, 11.65, 6.95], [10.76, 2.63, 4.51], [1.79, 6.74, 1.99]]}}, "density": {"method": "The volume that VASP's r²SCAN+rVV10 gave after the learned potential's quench.", "known_error": "It was about 4% under the measured density in 32 chalcogenide glasses and films.", "g_per_cm3": 5.67}, "thermal_conductivity": {"method": "Calculated by the harmonic theory of Allen and Feldman, in r²SCAN+rVV10 without spin, by our plane-wave PAW DFT code. That relaxed the cell's atoms again at its volume, to 0.003 eV/Å, and found its force constants by perturbation theory, at 300 eV and Γ. They were interpolated to 4×4×4 wavevectors, with the long-ranged forces of the Born charges. A mode's diffusivity sums its couplings to the others by the heat flux, and we gave that sum's delta function a Gaussian's standard deviation of 0.28 meV, which is four spacings of the lower half of the modes. The modes have Bose–Einstein statistics, and the structure is frozen at every temperature. Anharmonicity, the long free paths of sound waves, any electrons' heat and a film's interfaces are left out.", "known_error": "It usually reads low, and it failed its check on changes. For about 35 chalcogenide glasses and films at room temperature, it gave a median of about 0.75 of the measured value, and 0.6 to 1.15 for eight in ten. Most bulk selenides read about 0.7, as did Ge₂Sb₂Te₅, the best-measured film, while one laboratory's films and two Te-rich glasses mostly read high. It followed the changes among bulk Ge–Ga–Se glasses, but among like tellurides it did worse than assuming none. Other temperatures are unchecked, and many such glasses soften or crystallise below 600 K.", "at_300_k_w_per_m_k": 0.135, "along_x_y_and_z_at_300_k_w_per_m_k": [0.134, 0.121, 0.152], "by_temperature_w_per_m_k": {"100 K": 0.127, "150 K": 0.132, "200 K": 0.134, "250 K": 0.135, "300 K": 0.135, "400 K": 0.136, "500 K": 0.136, "600 K": 0.136}}, "dielectric_response": {"method": "Perturbation theory in r²SCAN+rVV10 by our DFT code, on one shifted k-point, with the ions' part from the harmonic modes at Γ. One soft mode can dominate that part in a cell.", "known_error": "These weren't checked against measurements, and defect levels in a quenched cell's gap can inflate them. In 99 chalcogenide cells the electronic constant was a median 6% above that of a method in VASP, and the static one 9%. In this cell, the program warned that the k-points may be too few for this response.", "electronic_dielectric_constant": 17.1, "static_dielectric_constant": 38.0, "mean_born_charges_e": {"As": 1.27, "Sb": 3.41, "Se": -2.32, "Te": -1.31}}, "notes_on_the_results": {"remarks": ["1 of the 6 melts ended with crystallites or stacked layers, and is left out."]}, "run_times": ["r²SCAN+rVV10 relaxation, perturbation theory with a field and Allen–Feldman sums in our DFT code (100 atoms): 3,803 s on 16 vCPUs (AMD EPYC)."]}